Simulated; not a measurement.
{"formula": "Hf2Pd2Au", "space_group": "Cmcm", "property": "Bader charges", "method": {"name": "r²SCAN, with Bader's analysis of the density", "program": "our DFT code", "known_error": "In our tests on over 100 crystals, our DFT code's and VASP's mean charges of an element differed by 0.01 e in the median, and by about 0.3 e at most, in perchlorates, where our DFT code's match a calculation with all the electrons."}, "notes": ["A Bader charge is not an oxidation state: in a salt it's usually smaller, and in an alloy it also counts how the atoms share the space.", "Our own script averages the atoms' charges, and gives any maximum of the density on a bond between two like atoms of a non-metal or metalloid to those atoms.", "Electrons between the atoms, as in an electride, count as an atom's unless the density has a maximum there.", "The values leave out spin–orbit coupling."], "values": {"mean_charges_e": {"Hf": 1.78, "Pd": -1.0, "Au": -1.55}, "mean_basin_volumes_Å3": {"Hf": 13.4, "Pd": 19.2, "Au": 24.3}}, "structure": {"cell": {"a": 14.872, "b": 4.927, "c": 4.881}, "sites": [["Hf", "8g", 0.1132, 0.2372, 0.25], ["Pd", "8g", 0.1975, 0.7317, 0.25], ["Au", "4c", 0, 0.71, 0.25]], "relaxed_in": "r²SCAN", "starting_structure": "a calculated one, made by putting other elements into a structure from the Materials Project or the Crystallography Open Database and relaxing it with the learned potential PET-OMat"}, "ground_state": {"method": "r²SCAN", "program": "our DFT code", "energy_above_hull_meV_per_atom": 33, "magnetic_order": "none"}, "run_times": {"this_property": ["Our DFT code, r²SCAN single point with Bader charges (10 atoms, 480 k-points): 45 s on 4 vCPUs (AMD EPYC)."]}}